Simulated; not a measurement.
{"material": "amorphous SiO₂/largely crystalline HfO₂ with an oxide layer of 50% La and 50% Sr", "family": "dipole layers between amorphous silica and largely crystalline hafnia", "design": {"dopant": "La", "codopant": "Sr", "share": 50}, "added_cations_1e14_per_cm2": {"La": 3.63, "Sr": 3.63}, "method": "Learned potentials made this structure. NEP89 quenched the two films, and PET-MAD relaxed them, and then, with every mass set to 25 u, melted the middle of the stack at 5000 K, held it at 3200 K for 4.5 ps, cooled it to 1400 K in 9 ps and then to 100 K, and relaxed it. r²SCAN at 500 eV (PAW, Γ point, dipole correction) then relaxed it for up to 12 steps, towards 0.12 eV/Å. Atoms tagged 0 stayed where the potentials put them, and those tagged 2 moved as one body. The undoped stacks' and crystalline oxides' values were calculated beforehand in the DFT code, with the same PAW files. A threshold shift is the vacuum step of a blank, which is the same stack with a layer of HfO₂, less this stack's.", "check_against_measurements": "This method missed its check: for six elements, differences between mean shifts were 0.32 V off, where 0.25 was allowed and predicting no change gives 0.44. That supports a large change's direction, and not its size. The other quantities are unchecked. Measured with Sr alone, in other stacks: the most negative of five caps of unknown dose (Kirsch et al., Applied Physics Letters, 2008), whose shifts were 0.25 to 0.6 V in size (Sivasubramani et al., VLSI Symposium 2007).", "limits": "There is no silicon channel, gate metal or fixed charge, and the layer was put at the interface by hand. The potentials have no explicit long-range electrostatics. PET-MAD's energies favour large dipoles more than r²SCAN's do, so it probably exaggerates differences between layers. The slab's free faces can set its gap. The melt's height is fixed by an assumed volume for each oxide, which the added thickness mostly repeats.", "note": "This is one small glass. Its step scatters from glass to glass by 0.6 to 1.2 V, depending on the layer, so only the mean of many is a prediction. A state's shares are as the DFT code divides it among the atoms, and another division would give other shares.", "zero_of_the_shifts": "The blank only adds HfO₂ to HfO₂, which should shift nothing, yet its vacuum step lies 0.26 ± 0.05 V from that of the stack with no layer, for an unknown cause. So the zero of these shifts is unsure by about that much, and those from the blank were mostly more negative than the measured ones.", "threshold_shift_of_all_cells_V": {"mean": -0.976, "standard_error": 0.083, "cells": 127, "mean_from_the_stack_with_no_layer": -0.716}, "r2SCAN": {"vacuum_step_hafnia_less_silica_eV": 0.518, "slab_gap_eV": 3.448, "highest_filled_state_shares": {"O": 0.94, "Si": 0.0, "Hf": 0.04, "La": 0.01, "Sr": 0.0}, "lowest_empty_state_shares": {"O": 0.62, "Si": 0.15, "Hf": 0.01, "La": 0.08, "Sr": 0.14}, "threshold_shift_V": -2.043, "largest_force_left_eV_per_angstrom": 0.096, "dopants": {"La": {"effective_coordination_number": 5.54, "oxygen_bond_angstrom": 2.446, "share_of_its_oxygens_on_Si": 0.35, "share_of_its_oxygens_on_Hf": 0.75}, "Sr": {"effective_coordination_number": 4.78, "oxygen_bond_angstrom": 2.509, "share_of_its_oxygens_on_Si": 0.63, "share_of_its_oxygens_on_Hf": 0.42}}, "Si_O_Si_bridges": 42, "oxygens_on_one_Si": 12, "O_O_bonds": 0}, "structure_from_the_learned_potentials": {"cell_angstrom": [10.5, 10.5, 29.0], "elements": "O Si Si O O O Si O O O O Si O Si Si O Si Si O O O Si Si O O O O O O O O O Si O O O Si Si O O O Si O O O O Si O Si O Si O O O O Si O O Si Si O O Si Si O O Si O Si O O O Hf O O Hf O O Hf O O O Hf Hf Hf O O Hf O O Hf O O Hf O O O Hf O O O O O O Hf Hf O O O O O O O O O O O Hf Hf O O O O O O Hf Hf O O Hf O O Hf Hf Hf O O O O Hf O Hf Hf Hf O O La Sr O O O O Sr La O La O O Sr O La Sr", "tags": "110111100111101011111011101101111001010000000011000001100111110010010000122122112221122122111222111111122111211212221221112122122211222221111221111111111111111111", "positions_angstrom": [[1.546, 2.77, 9.579], [1.666, 7.981, 9.188], [0.545, 3.571, 8.63], [2.249, 4.455, 13.155], [10.436, 4.669, 9.667], [0.644, 0.338, 15.053], [5.245, 5.872, 14.97], [4.433, 6.752, 5.043], [5.133, 9.379, 5.539], [7.659, 0.408, 12.534], [4.887, 5.516, 9.31], [7.236, 2.486, 10.15], [9.905, 9.556, 12.95], [8.955, 9.348, 6.679], [3.334, 9.822, 11.217], [5.259, 4.156, 5.099], [10.001, 6.08, 10.327], [8.504, 9.545, 12.086], [0.074, 8.276, 15.118], [5.813, 1.812, 9.76], [9.603, 2.241, 13.186], [8.358, 6.497, 7.933], [1.964, 1.234, 9.804], [7.49, 2.842, 11.689], [4.996, 5.428, 13.302], [4.256, 7.725, 7.48], [8.609, 6.493, 9.537], [9.689, 5.962, 11.88], [6.817, 6.023, 7.857], [3.65, 5.26, 15.245], [7.538, 8.29, 12.337], [4.728, 10.075, 10.351], [4.838, 0.659, 9.132], [9.848, 2.943, 7.655], [9.446, 10.3, 7.893], [2.52, 0.821, 11.298], [4.066, 5.213, 5.477], [3.732, 4.39, 13.725], [5.896, 3.523, 7.509], [5.955, 1.586, 5.584], [10.474, 4.151, 5.366], [6.244, 3.152, 5.963], [1.408, 8.662, 7.716], [2.59, 8.597, 5.476], [10.284, 9.016, 5.754], [8.441, 7.936, 7.253], [8.029, 1.967, 12.988], [8.906, 9.722, 10.5], [6.064, 0.06, 6.197], [7.864, 3.404, 5.777], [1.165, 8.214, 6.183], [2.559, 4.74, 5.029], [1.379, 4.453, 7.532], [8.482, 1.623, 9.579], [4.252, 2.896, 13.959], [1.242, 4.994, 5.981], [0.971, 6.608, 6.012], [2.551, 6.622, 9.088], [10.04, 9.713, 14.62], [9.436, 0.297, 9.42], [3.266, 1.053, 8.831], [7.119, 4.072, 9.665], [9.262, 3.897, 6.441], [3.867, 6.323, 8.27], [0.527, 0.517, 9.65], [5.434, 0.229, 7.697], [4.122, 8.143, 5.882], [0.392, 7.395, 9.971], [6.134, 4.733, 8.57], [9.126, 5.378, 7.083], [7.634, 10.082, 6.04], [3.843, 5.244, 7.076], [5.651, 2.462, 15.56], [5.618, 7.584, 22.154], [5.616, 10.307, 21.961], [3.948, 2.366, 18.581], [9.117, 7.583, 22.153], [7.369, 5.097, 23.915], [2.107, 4.397, 16.572], [5.648, 1.105, 18.344], [9.12, 10.306, 21.961], [0.366, 2.656, 23.965], [9.117, 3.804, 23.542], [7.339, 2.347, 18.761], [8.993, 10.029, 19.933], [3.866, 5.098, 23.916], [9.115, 2.332, 22.153], [5.615, 5.025, 19.795], [3.866, 7.906, 23.968], [7.367, 2.656, 23.971], [8.997, 4.949, 19.784], [9.239, 3.335, 18.41], [0.887, 2.941, 15.786], [9.118, 9.053, 23.544], [0.368, 7.905, 23.967], [0.368, 10.348, 23.918], [2.526, 0.91, 18.186], [2.29, 5.106, 19.763], [3.86, 3.794, 19.988], [8.18, 8.391, 16.893], [7.451, 6.26, 20.314], [0.37, 5.758, 20.169], [5.778, 6.384, 18.333], [0.366, 5.098, 23.916], [2.118, 3.803, 23.542], [7.326, 10.229, 16.704], [3.949, 9.02, 19.773], [7.433, 2.352, 16.665], [7.367, 10.346, 23.918], [3.823, 2.942, 16.595], [8.621, 0.494, 18.126], [9.119, 5.057, 21.958], [8.699, 5.897, 17.988], [2.118, 10.306, 21.961], [5.618, 5.058, 21.96], [5.618, 2.332, 22.155], [6.026, 9.134, 17.939], [5.618, 3.804, 23.542], [7.367, 6.468, 22.442], [7.196, 8.955, 20.151], [7.112, 2.579, 14.132], [2.311, 5.979, 17.887], [2.118, 2.332, 22.153], [9.438, 8.28, 19.242], [3.867, 2.656, 23.968], [3.867, 1.217, 22.444], [5.572, 10.139, 19.802], [7.368, 7.905, 23.97], [2.116, 5.057, 21.959], [2.117, 9.053, 23.543], [3.906, 1.046, 20.33], [0.33, 0.567, 20.107], [0.366, 6.468, 22.441], [5.618, 9.054, 23.544], [0.366, 1.217, 22.443], [2.117, 7.584, 22.151], [3.867, 10.347, 23.919], [1.612, 8.933, 18.333], [6.334, 4.822, 15.523], [2.282, 10.148, 19.745], [3.859, 6.26, 20.312], [7.366, 1.218, 22.444], [3.867, 6.468, 22.442], [7.377, 7.601, 18.588], [8.592, 10.248, 15.126], [3.553, 9.207, 12.629], [1.279, 2.045, 13.667], [0.863, 6.575, 13.604], [5.315, 7.42, 15.206], [0.474, 5.492, 15.859], [7.394, 1.006, 20.342], [5.736, 3.588, 18.335], [5.674, 9.322, 13.695], [0.44, 1.438, 17.485], [1.847, 3.502, 18.386], [0.104, 7.497, 17.382], [7.372, 3.774, 20.192], [5.757, 0.472, 15.518], [7.214, 5.889, 11.828], [2.395, 9.014, 10.159], [8.69, 4.329, 16.237], [3.948, 7.823, 17.677]]}, "structure_after_r2SCAN": {"cell_angstrom": [10.5, 10.5, 29.0], "elements": "O Si Si O O O Si O O O O Si O Si Si O Si Si O O O Si Si O O O O O O O O O Si O O O Si Si O O O Si O O O O Si O Si O Si O O O O Si O O Si Si O O Si Si O O Si O Si O O O Hf O O Hf O O Hf O O O Hf Hf Hf O O Hf O O Hf O O Hf O O O Hf O O O O O O Hf Hf O O O O O O O O O O O Hf Hf O O O O O O Hf Hf O O Hf O O Hf Hf Hf O O O O Hf O Hf Hf Hf O O La Sr O O O O Sr La O La O O Sr O La Sr", "tags": "110111100111101011111011101101111001010000000011000001100111110010010000122122112221122122111222111111122111211212221221112122122211222221111221111111111111111111", "positions_angstrom": [[1.568, 2.748, 9.526], [1.642, 7.959, 9.193], [0.545, 3.571, 8.63], [2.396, 3.642, 13.094], [10.439, 4.645, 9.667], [0.315, -0.313, 15.158], [5.296, 5.289, 14.876], [4.433, 6.752, 5.043], [5.133, 9.379, 5.539], [7.665, 0.237, 12.456], [4.884, 5.515, 9.297], [7.19, 2.436, 10.184], [9.863, 9.254, 12.84], [8.955, 9.348, 6.679], [3.35, 9.787, 11.202], [5.259, 4.156, 5.099], [9.974, 6.045, 10.327], [8.461, 9.359, 11.986], [-0.016, 7.583, 14.842], [5.756, 1.792, 9.781], [9.725, 1.935, 12.954], [8.358, 6.497, 7.933], [1.949, 1.214, 9.793], [7.473, 2.724, 11.734], [5.07, 4.83, 13.209], [4.256, 7.725, 7.48], [8.594, 6.451, 9.53], [9.673, 5.831, 11.866], [6.817, 6.023, 7.857], [3.718, 4.621, 15.141], [7.458, 8.118, 12.13], [4.718, 9.996, 10.294], [4.814, 0.63, 9.13], [9.848, 2.943, 7.655], [9.446, 10.3, 7.893], [2.537, 0.779, 11.262], [4.066, 5.213, 5.477], [3.885, 3.697, 13.651], [5.896, 3.523, 7.509], [5.955, 1.586, 5.584], [10.474, 4.151, 5.366], [6.244, 3.152, 5.963], [1.408, 8.662, 7.716], [2.59, 8.597, 5.476], [10.284, 9.016, 5.754], [8.441, 7.936, 7.253], [8.124, 1.751, 12.928], [8.882, 9.634, 10.417], [6.064, 0.06, 6.197], [7.864, 3.404, 5.777], [1.165, 8.214, 6.183], [2.559, 4.74, 5.029], [1.379, 4.453, 7.532], [8.43, 1.588, 9.565], [4.58, 2.291, 13.936], [1.242, 4.994, 5.981], [0.971, 6.608, 6.012], [2.542, 6.61, 9.071], [9.85, 9.03, 14.51], [9.409, 0.276, 9.426], [3.242, 1.001, 8.808], [7.069, 4.031, 9.698], [9.262, 3.897, 6.441], [3.867, 6.323, 8.27], [0.493, 0.526, 9.683], [5.434, 0.229, 7.697], [4.122, 8.143, 5.882], [0.363, 7.35, 9.938], [6.134, 4.733, 8.57], [9.126, 5.378, 7.083], [7.634, 10.082, 6.04], [3.843, 5.244, 7.076], [5.823, 1.99, 15.641], [5.784, 6.826, 22.082], [5.782, 9.549, 21.889], [4.106, 1.634, 18.521], [9.283, 6.825, 22.081], [7.535, 4.339, 23.843], [2.243, 3.702, 16.538], [5.835, 0.395, 18.3], [9.286, 9.549, 21.889], [0.533, 1.899, 23.893], [9.283, 3.046, 23.47], [7.532, 1.637, 18.73], [9.154, 9.277, 19.87], [4.032, 4.34, 23.844], [9.281, 1.575, 22.081], [5.781, 4.307, 19.699], [4.032, 7.148, 23.896], [7.533, 1.898, 23.899], [9.166, 4.268, 19.712], [9.436, 2.634, 18.392], [0.986, 2.26, 15.751], [9.285, 8.296, 23.472], [0.534, 7.148, 23.895], [0.534, 9.59, 23.846], [2.684, 0.2, 18.114], [2.449, 4.385, 19.704], [4.05, 3.065, 19.894], [8.395, 7.809, 16.906], [7.607, 5.55, 20.226], [0.536, 5.03, 20.112], [5.929, 5.678, 18.253], [0.532, 4.34, 23.844], [2.284, 3.046, 23.47], [7.391, 9.621, 16.691], [4.1, 8.302, 19.702], [7.668, 1.601, 16.64], [7.533, 9.588, 23.846], [3.928, 2.335, 16.55], [8.79, -0.209, 18.084], [9.285, 4.299, 21.886], [8.856, 5.2, 17.893], [2.284, 9.548, 21.889], [5.784, 4.3, 21.887], [5.784, 1.575, 22.083], [6.148, 8.437, 17.834], [5.784, 3.046, 23.47], [7.533, 5.711, 22.37], [7.348, 8.234, 20.053], [7.45, 2.287, 14.256], [2.45, 5.27, 17.818], [2.284, 1.574, 22.081], [9.612, 7.522, 19.211], [4.034, 1.899, 23.896], [4.033, 0.459, 22.372], [5.726, 9.414, 19.746], [7.534, 7.148, 23.897], [2.282, 4.3, 21.887], [2.284, 8.296, 23.471], [4.065, 0.319, 20.248], [0.493, -0.158, 20.035], [0.532, 5.71, 22.369], [5.784, 8.296, 23.472], [0.532, 0.46, 22.37], [2.283, 6.826, 22.079], [4.033, 9.59, 23.847], [1.756, 8.239, 18.229], [6.381, 4.294, 15.515], [2.436, 9.424, 19.668], [4.02, 5.521, 20.226], [7.532, 0.46, 22.372], [4.033, 5.711, 22.369], [7.535, 6.892, 18.498], [8.291, 9.358, 14.872], [3.57, 9.232, 12.638], [1.241, 1.272, 13.691], [0.929, 5.766, 13.584], [5.321, 6.856, 15.034], [0.586, 4.814, 15.789], [7.561, 0.272, 20.281], [5.92, 2.864, 18.169], [5.726, 8.975, 13.725], [0.538, 0.786, 17.545], [1.985, 2.793, 18.35], [0.203, 6.864, 17.255], [7.52, 3.078, 20.108], [5.841, 0.01, 15.531], [7.202, 5.719, 11.877], [2.368, 8.972, 10.181], [8.902, 3.595, 16.143], [4.079, 7.104, 17.637]]}, "run_times": ["melt and quench of 2 cells with the learned potential PET-MAD, 64 runs (162 atoms): 2,197 to 5,242 s each on 4 vCPUs (AMD EPYC, Intel Xeon).", "r²SCAN relaxation, 128 runs (162 atoms): 117 to 1,333 s each on 16 vCPUs (AMD EPYC, Intel Xeon).", "HSE06 single point, 4 runs (162 atoms): 443 to 691 s each on 16 vCPUs (AMD EPYC)."]}